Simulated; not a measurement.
{"formula": "CoSb2O6", "space_group": "P4_2/mnm", "property": "sound speeds, the Debye temperature, and rough estimates of the thermal conductivity", "method": {"name": "Christoffel's equation for sound, starting from the crystal as relaxed in revTPSS", "program": "VASP 6.6.1", "in_general": "The elastic constants, from strained cells in the ground state's own method, give the speeds and the Debye temperature. Cahill's model gives the conductivity of a glass, and Slack's formula a rough one for the crystal, with no scattering calculated and the anharmonicity guessed from Poisson's ratio. In our test on 51 measured crystals, with r²SCAN's elastic constants, Slack's was typically off by a factor of 2.6, either way. The ground state's own program gives the stresses. Our own scripts fit the elastic constants to them, and apply the published formulas.", "caveats": ["The ground state's runs didn't search the filling of the open d or f shell, so a state of lower energy, perhaps with a gap, may have been missed."]}, "structure": {"cell": {"a": 4.7, "c": 9.462}, "sites": [["Co", "2a", 0, 0, 0], ["Sb", "4e", 0, 0, 0.3327], ["O", "4f", 0.3061, 0.3061, 0], ["O", "8j", 0.3047, 0.3047, 0.3305]], "relaxed_in": "revTPSS", "starting_structure": "a measured one from the Crystallography Open Database"}, "values": {"longitudinal_sound_speed_of_a_polycrystal_in_km/s": null, "shear_sound_speed_of_a_polycrystal_in_km/s": null, "Debye_mean_of_the_sound_speeds_in_km/s": null, "highest_sound_speed_in_any_direction_in_km/s": null, "lowest_sound_speed_in_any_direction_in_km/s": null, "acoustic_impedance_of_a_polycrystal_in_MRayl": null, "Debye_temperature_from_the_elastic_constants_in_K": null, "least_lattice_thermal_conductivity_at_300_K_by_Cahill's_model_in_W/(m_K)": null, "lattice_thermal_conductivity_at_300_K_by_Slack's_formula_in_W/(m_K)": null}, "notes_on_the_results": {"notes": ["Sound, from the elastic constants by VASP's revTPSS: not settled, since a strained cell's calculation failed."]}, "run_times": {"this_calculation": ["VASP, check of an input that wasn't run, unfinished: 1 s on 16 vCPUs (AMD EPYC).", "VASP, revTPSS single point, with its SCF unconverged (36 atoms, 108 k-points, spin-polarised): 14 h on 16 vCPUs (AMD EPYC).", "The learned potential PET-OMat, finite-difference Hessian to precondition DFT's relaxation, 2 runs (36 atoms): 24 s each on 4 vCPUs (AMD EPYC).", "VASP, revTPSS relaxation in a fixed cell for the elastic constants, unfinished (36 atoms, 432 k-points, spin-polarised): 5.0 h on 32 vCPUs (Intel Xeon).", "Together these used 385 vCPU-hours."]}}